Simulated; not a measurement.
{"formula": "K2Bi(IO3)5", "space_group": "Aem2", "property": "effective masses", "method": {"name": "r²SCAN without spin–orbit coupling or phonons, as the bare bands' conductivity masses, averaged over each edge's carriers at 300 K", "program": "The DFT code and BoltzTraP2 26.3.1", "known_error": "Without spin–orbit coupling, masses in compounds of Tl, Pb, Bi, Po or At can be far off, and in our tests on two lead chalcogenides were about four times the measured ones or more."}, "notes": ["A carrier's mass is the harmonic mean over directions.", "The distance to the next band is the least at one k-point, among the states within 0.1 eV of the edge.", "Spin–orbit coupling on its heavy atoms can change the masses markedly.", "Coordinates of k are in the reciprocal axes of the conventional cell.", "The remaining notes are on the crystal's structure and ground state.", "With spin–orbit coupling a gap in r²SCAN is usually too narrow, so it needn't be nearer the real one than the gap without."], "caution": "The crystal's structure or ground state is in some doubt; see the notes after the results.", "values": {"electron_mass_mₑ": 1.9, "electron_masses_by_direction_mₑ": {"along a": 1.4, "along c": 1.6, "along b": 4.0}, "electron_density_of_states_mass_mₑ": 2.7, "effective_density_of_conduction_states_at_300_K_per_cm3": 1.1e+20, "conduction_bottom_at": "near k = (0, 0.44, 0)", "distance_to_the_next_conduction_band_eV": 0.0, "hole_mass_mₑ": 2.8, "hole_masses_by_direction_mₑ": {"along c": 1.7, "along b": 2.7, "along a": 7.0}, "hole_density_of_states_mass_mₑ": 2.7, "effective_density_of_valence_states_at_300_K_per_cm3": 1.1e+20, "valence_top_at": "Γ", "distance_to_the_next_valence_band_eV": 0.03}, "structure": {"cell": {"a": 8.233, "b": 23.176, "c": 8.225}, "sites": [["K", "4a", 0, 0, 0], ["K", "4c", 0.4916, 0.25, 0.0097], ["Bi", "4b", 0.5, 0, 0.4302], ["I", "4c", 0.0498, 0.25, 0.4769], ["I", "8d", 0.2432, 0.1361, 0.7809], ["I", "8d", 0.2654, 0.1055, 0.2683], ["O", "4c", 0.0968, 0.25, 0.6948], ["O", "8d", 0.0624, 0.0778, 0.2456], ["O", "8d", 0.1883, 0.192, 0.4229], ["O", "8d", 0.197, 0.1679, 0.9778], ["O", "8d", 0.286, 0.0634, 0.8538], ["O", "8d", 0.3039, 0.0794, 0.4761], ["O", "8d", 0.381, 0.0423, 0.1875], ["O", "8d", 0.4451, 0.166, 0.7566]], "relaxed_in": "r²SCAN", "starting_structure": "a measured one from the Crystallography Open Database"}, "ground_state": {"method": "r²SCAN", "program": "dft", "energy_above_hull_meV_per_atom": 0, "magnetic_order": "none"}, "notes_on_the_results": {"notes": ["The remaining notes are on the crystal's structure and ground state.", "The ground state's band edges weren't searched for again with spin–orbit coupling, so its gap with that may be too wide.", "Without spin–orbit coupling, a wide gap in r²SCAN of an oxide of Bi is typically within about 10% of the measured edge of absorption."]}, "run_times": {"this_property": ["r²SCAN single point with band energies, 6 runs (46 atoms, 15 k-points): from 26 s (bands at 18 k-points) to 5.6 min (bands at 320 k-points) on 16 vCPUs (AMD EPYC), summing to 15 min.", "r²SCAN single point with band energies (46 atoms, 15 k-points, bands at 1 k-point): 39 s on 4 vCPUs (AMD EPYC).", "BoltzTraP2, band interpolation and Boltzmann transport (46 atoms, 11 bands, 285 irreducible k-points): 9 s on 4 vCPUs (AMD EPYC).", "Together these used 4.2 vCPU-hours."]}}